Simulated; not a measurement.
{"title": "the first reaction of Cl₂ near the Si–Ge back bond of (*Ge)(*GeCl)(*Si)SiCl, on Si₀.₅Ge₀.₅(100)-(2×1), with one Cl on each dimer atom", "sort": "an etchant's first reaction at a bond", "process": "chemical etching, by neutral molecules or atoms in a vacuum, with no ions, light or solvent", "equation": "the surface + Cl₂(g) → Cl (held as an anion, with a Bader charge of -0.5, near the surface but with no covalent bond to it) + Cl (on the site's own Si49 and its neighbour Ge52), with the surface's Si49–Ge52 parted", "notation": "A star marks an atom that is bound to the rest of the solid, a dot a dangling bond, and (g) one molecule or atom in the gas.", "surface": "Si₀.₅Ge₀.₅(100)-(2×1), with one Cl on each dimer atom.", "molecules": ["Cl₂, chlorine"], "method": {"slab": "The slab was cut from the bulk crystal, with 7 atomic layers and an H-capped back. The lowest 2 layers and their H are held. For this record DFT relaxed all but the 32 held atoms of the slab's 80 (Ge₂₈Si₂₈H₁₆Cl₈), in a periodic cell of 11.07 by 11.07 Å at 90° (1.22 nm²) that is 27.5 Å high.", "dft": "Plane-wave PAW DFT, with a cutoff of 510 eV (around which the plane waves fade out), a 2×2 mesh of k-points shifted from Γ by 0.5 and 0.5 of a step, Gaussian smearing of 0.01 eV and a dipole correction. Each gas is one molecule in a box, at the same cutoff. Structures were converged on r²SCAN+rVV10's own forces, to 0.03 eV/Å unless a doubt says otherwise, by our optimiser, in which a learned potential only chooses the next point. Each energy is then a single point with a search for lower electronic states, magnetic ones included. The values in HSE06-D3(BJ), rev-vdW-DF2 and RPBE are such single points on r²SCAN+rVV10's structures, and not those methods' own minima or saddles. RPBE has no dispersion term, so can put a state that dispersion binds, as it does a large adsorbed molecule, far too high.", "search": "Paths were searched with the potential PET-MAD (PET-MAD-S 1.6, learned from r²SCAN without spin), with D3(BJ) added. From 3 choices of reacting atoms it relaxed 95 poses with the bonds half made, tried to climb from 16 of them to saddles, and drove the bonds from 10 other starts, and found 5 paths, repeats included. The choices were of these sorts: end on; side on. 4 of the lowest paths were then tried in DFT. The record gives one that runs downhill from the gas if there is one, and otherwise the lowest, preferring those without side reactions. Each saddle has a negative curvature in DFT, and was followed down on both sides. A lower path, or another reaction altogether, may exist. Any barrier between the gas and the path's start wasn't searched for in DFT. Beside those counts, a second search from 35 new starts, with another learned potential, offered DFT one further path. The path that is given came from it. Paths that begin after some other reaction were refused. That was so for 1 of the first search's tries, so another reaction may come first.", "clusters": "A value “on a cluster” is the slab's in HSE06-D3(BJ), plus the named method's less HSE06-D3(BJ)'s on H12Cl4Ge5Si4, which is cut from each structure around the reacting atoms, with H on its 12 cut bonds. A gas is its own cluster. Those runs are the DFT code's, all-electron and scalar-relativistic, with the functionals in x2c-TZVPPall with added diffuse functions, and with no counterpoise correction. Whatever the cluster leaves out, such as most of a molecule's binding by dispersion, stays the hybrid's. As a test of the cut, the change from r²SCAN+rVV10 to HSE06-D3(BJ) in the barrier differs by 0.01 eV between cluster and slab, or 3% of that value.", "zero_point_terms": "They are harmonic, from the vibrations of 7 atoms at and around the reacting bonds, with all the others held.", "warnings": "The optimiser's points go through the program's interface for dynamics, which can warn of a trajectory's energy whenever the search jumps to an unrelated structure. A real change of electronic state at a given structure shows against its single point, and is then listed as a doubt."}, "known_errors": ["Where 17 saddles from the same search were set against experiments, mostly for small molecules on silicon and metals, r²SCAN+rVV10's energy from the gas was off by 0.38 eV on average (70% of their mean size), and too low in 16. Against seven measured activation energies of eliminations from silanes, halodisilanes and germanes in the gas, r²SCAN+rVV10 with zero-point terms was off by 0.18 eV on average (8%), and missed our mark on the changes between like reactions (0.28 eV off, or about 100% of their mean size). On those molecules ωB97M-V (7%) and CCSD(T) (5%) met our marks. The highest step of one atom's removal didn't predict the measured activation energies of eight whole etches of Si and SiO₂, and missed our mark. Three of those, all by halogens or their atoms, had a stage for which no path to a stable product was found, and the other five were off by 0.8 eV on average (about 80%).", "In a random 44 steps with a whole barrier, a harder search from another seed moved that by a mean 0.04 eV (3%), and lowered no highest saddle by over 0.05 eV, but in two it found only a barrier 0.3 or 0.5 eV (5 or 48%) higher. Of eight with a partial or stray path, it lowered one by 1.05 eV (75% of those barriers' mean). Of 11 with no barrier, it gave a saddle in one. ", "Energies are electronic ones, extrapolated to no smearing, with no zero-point, thermal or entropy terms and no spin–orbit coupling. They hold for this slab and coverage, and the slab's size wasn't varied for this case.", "Only this bond was searched, so the etchant may react more easily at another. "], "doubts": ["The alloy is one random arrangement, with each layer half Ge and every dimer Si–Ge, whereas Ge gathers at a real face.", "Some of these results are doubtful; see the notes after them."], "reacting_bonds": {"mechanism_searched": "A search for the cleavage of just this bond found no path from the whole etchant and surface. So this one asked only for one Cl–Cl bond's parting beside it, and the equation tells what followed.", "how_the_search_began": "end on", "bonds_to_break": ["Cl81–Cl82"], "pairs_that_the_search_drew_together": ["Si49–Cl81"]}, "outcome": "One saddle was found on the path.", "values": [{"quantity": "barrier", "definition": "The energy of the saddle less that of the path's start.", "eV": {"r²SCAN+rVV10": 0.53, "HSE06-D3(BJ)": 0.69, "rev-vdW-DF2": 0.45, "RPBE": 1.0, "ωB97M-V on a cluster": 0.93}, "agreement": "The slab's 3 methods with dispersion span 0.24 eV, or 45% of r²SCAN+rVV10's value.", "zero_point_term_to_add_eV": {"r²SCAN+rVV10": -0.01}}, {"quantity": "saddle's energy from the gas", "definition": "The energy of the saddle less that of the reactants apart. It's negative where the saddle lies below the gas's level.", "eV": {"r²SCAN+rVV10": 0.33, "HSE06-D3(BJ)": 0.48, "rev-vdW-DF2": 0.25, "RPBE": 1.12, "ωB97M-V on a cluster": 0.75}, "agreement": "The slab's 3 methods with dispersion agree on the sign, and span 0.23 eV, or 70% of r²SCAN+rVV10's value. RPBE, without dispersion, has the same sign as r²SCAN+rVV10.", "zero_point_term_to_add_eV": {"r²SCAN+rVV10": 0.0}}, {"quantity": "reverse barrier", "definition": "The energy of the saddle less that of the path's end.", "eV": {"r²SCAN+rVV10": 0.62, "HSE06-D3(BJ)": 0.52, "rev-vdW-DF2": 0.52, "RPBE": 0.42, "ωB97M-V on a cluster": 0.54}, "agreement": "The slab's 3 methods with dispersion span 0.10 eV, or 16% of r²SCAN+rVV10's value.", "zero_point_term_to_add_eV": {"r²SCAN+rVV10": -0.03}}, {"quantity": "largest rise", "definition": "Each method's own largest rise from one state to a later one, between the reactants and the products, among the states that it calculated. In r²SCAN+rVV10 it's from the path's start to the saddle.", "eV": {"r²SCAN+rVV10": 0.53, "HSE06-D3(BJ)": 0.69, "rev-vdW-DF2": 0.45, "RPBE": 1.12, "ωB97M-V on a cluster": 0.93}, "agreement": "The slab's 3 methods with dispersion span 0.24 eV, or 45% of r²SCAN+rVV10's value.", "zero_point_term_to_add_eV": {"r²SCAN+rVV10": -0.01}}, {"quantity": "adsorption energy", "definition": "The energy of the path's start less that of the reactants apart. It's negative where the gas binds, before it reacts. Only places near the reacting sites were searched.", "eV": {"r²SCAN+rVV10": -0.21, "HSE06-D3(BJ)": -0.21, "rev-vdW-DF2": -0.19, "RPBE": 0.12, "ωB97M-V on a cluster": -0.18}, "agreement": "The slab's 3 methods with dispersion agree on the sign, and span 0.02 eV, or 10% of r²SCAN+rVV10's value. RPBE, without dispersion, has the opposite sign to r²SCAN+rVV10.", "zero_point_term_to_add_eV": {"r²SCAN+rVV10": 0.01}}, {"quantity": "reaction energy", "definition": "The energy of the path's end less that of the reactants apart. It's negative where the step releases energy. The product is the minimum in which this path ends, and may not be the lowest.", "eV": {"r²SCAN+rVV10": -0.3, "HSE06-D3(BJ)": -0.04, "rev-vdW-DF2": -0.27, "RPBE": 0.7, "ωB97M-V on a cluster": 0.21}, "agreement": "The slab's 3 methods with dispersion agree on the sign, and span 0.26 eV, or 87% of r²SCAN+rVV10's value. RPBE, without dispersion, has the opposite sign to r²SCAN+rVV10. ωB97M-V on a cluster has the opposite sign to r²SCAN+rVV10.", "zero_point_term_to_add_eV": {"r²SCAN+rVV10": 0.03}}], "rate_constants": {"about": "log₁₀ of rates in s⁻¹ over one saddle at one site, by harmonic transition-state theory. Each takes its method's energies, and r²SCAN+rVV10's quantum vibrations of the atoms that the zero-point terms cover, with those under 50 cm⁻¹ raised to that. The spread is that of the methods with dispersion. It isn't the whole error, since tunnelling, other paths, anharmonic motion and the other atoms' entropy are left out. None is given where a barrier is too low for the theory, or from a molecule that the method binds by under 3kT. They haven't been checked against measurements, and aren't rates of growth or etching.", "tables": [{"of": "From the gas over the saddle. It's for a free site and an ideal gas at 1 Torr, and holds while adsorbed molecules mostly desorb again. None is given where they would mostly fill the site.", "rates": [{"celsius": 25, "log10_per_second": {"r²SCAN+rVV10": -3.8, "HSE06-D3(BJ)": -6.4, "rev-vdW-DF2": -2.5, "RPBE": -17.2, "ωB97M-V on a cluster": -10.9}, "spread_in_decades": 8.4}, {"celsius": 250, "log10_per_second": {"r²SCAN+rVV10": -1.1, "HSE06-D3(BJ)": -2.6, "rev-vdW-DF2": -0.4, "RPBE": -8.7, "ωB97M-V on a cluster": -5.2}, "spread_in_decades": 4.8}, {"celsius": 600, "log10_per_second": {"r²SCAN+rVV10": 0.5, "HSE06-D3(BJ)": -0.4, "rev-vdW-DF2": 0.9, "RPBE": -4.1, "ωB97M-V on a cluster": -2.0}, "spread_in_decades": 2.9}]}, {"of": "From the path's start over the saddle. The molecule can desorb instead, so this doesn't rank gases by how readily they react.", "rates": [{"celsius": 25, "log10_per_second": {"r²SCAN+rVV10": 2.9, "HSE06-D3(BJ)": 0.2, "rev-vdW-DF2": 4.4, "RPBE": null, "ωB97M-V on a cluster": -3.8}, "spread_in_decades": 8.2}, {"celsius": 250, "log10_per_second": {"r²SCAN+rVV10": 6.7, "HSE06-D3(BJ)": 5.2, "rev-vdW-DF2": 7.5, "RPBE": null, "ωB97M-V on a cluster": 2.9}, "spread_in_decades": 4.6}]}, {"of": "Backwards from the path's end over the saddle.", "rates": [{"celsius": 25, "log10_per_second": {"r²SCAN+rVV10": 2.5, "HSE06-D3(BJ)": 4.2, "rev-vdW-DF2": 4.2, "RPBE": 5.9, "ωB97M-V on a cluster": 3.9}, "spread_in_decades": 1.7}, {"celsius": 250, "log10_per_second": {"r²SCAN+rVV10": 7.0, "HSE06-D3(BJ)": 7.9, "rev-vdW-DF2": 7.9, "RPBE": 8.9, "ωB97M-V on a cluster": 7.7}, "spread_in_decades": 0.9}, {"celsius": 600, "log10_per_second": {"r²SCAN+rVV10": 9.4, "HSE06-D3(BJ)": 9.9, "rev-vdW-DF2": 9.9, "RPBE": 10.5, "ωB97M-V on a cluster": 9.8}, "spread_in_decades": 0.5}]}]}, "states": {"about": "All of these are r²SCAN+rVV10's, unless a key names another method. An atom's number is its place in the cell, and a bonded neighbour is any atom within about 1.3 times the sum of the covalent radii, which at a saddle can be a mere contact. Energies count from the surface before the step, with any arriving gas far away. An imaginary wavenumber is from DFT's curvature along a direction that the optimiser's model gave, so its size is a lower limit. Bader's charges are left out where their basins were doubtful, and on a slab with covalent bonds between like atoms, where their signs can mislead. Löwdin's are on another scale, and are too positive by the electrons that their orbitals miss, as their mean shows. A slab's gap and edges are those of the whole thin slab at its k-points, surface states and underside included, so they aren't the material's own. Those points omit Γ, so they can overstate even the slab's gap, and serve only to compare states. Where a molecule has no bound empty level, its LUMO is a state of its box. The dipole is the whole cell's, and is positive where its positive end is on top.", "in_order": [{"state": "the surface before the step", "is": "a minimum", "bonded_neighbours_Å": {"Si49": "Cl73 2.05, Si42 2.36, Ge41 2.39, Ge52 2.47"}, "loewdin_charges_e": {"Si49": 0.42, "mean of all atoms": 0.04}, "gap_eV": {"r²SCAN+rVV10": 1.48, "HSE06-D3(BJ)": 1.89}, "band_edges_from_the_vacuum_eV": {"r²SCAN+rVV10": {"highest_filled": -6.31, "lowest_empty": -4.83}, "HSE06-D3(BJ)": {"highest_filled": -6.61, "lowest_empty": -4.71}}, "dipole_e_Å": -0.9}, {"state": "the arriving gas", "is": "a molecule of Cl₂", "lengths_Å": {"Cl81–Cl82": 1.99}, "bonded_neighbours_Å": {"Cl81": "Cl82 1.99", "Cl82": "Cl81 1.99"}, "loewdin_charges_e": {"Cl81": 0.05, "Cl82": 0.05, "mean of all atoms": 0.05}, "homo_lumo_gap_eV": {"r²SCAN+rVV10": 3.47, "HSE06-D3(BJ)": 4.75}}, {"state": "the path's start", "is": "a minimum", "energy_eV": -0.21, "lengths_Å": {"Cl81–Cl82": 2.0, "Si49–Cl81": 4.66}, "bonded_neighbours_Å": {"Si49": "Cl73 2.04, Si42 2.36, Ge41 2.39, Ge52 2.47", "Cl81": "Cl82 2.00", "Cl82": "Cl81 2.00"}, "loewdin_charges_e": {"Si49": 0.43, "Cl81": 0.04, "Cl82": 0.02, "mean of all atoms": 0.04}, "gap_eV": {"r²SCAN+rVV10": 1.48, "HSE06-D3(BJ)": 1.89}, "dipole_e_Å": -0.97}, {"state": "the saddle", "is": "a saddle", "energy_eV": 0.33, "lengths_Å": {"Cl81–Cl82": 2.12, "Si49–Cl81": 2.71}, "imaginary_wavenumber_per_cm": 82, "bonded_neighbours_Å": {"Si49": "Cl73 2.06, Cl81 2.71, Si42 2.38, Ge41 2.40", "Cl81": "Cl82 2.12, Si49 2.71, Ge52 2.75", "Cl82": "Cl81 2.12"}, "loewdin_charges_e": {"Si49": 0.44, "Cl81": 0.05, "Cl82": -0.07, "mean of all atoms": 0.04}, "gap_eV": {"r²SCAN+rVV10": 1.19, "HSE06-D3(BJ)": 1.67}, "dipole_e_Å": -0.97, "other_bonds_since_the_reactants": "Ge52–Cl81 formed"}, {"state": "the path's end", "is": "a minimum", "energy_eV": -0.3, "lengths_Å": {"Cl81–Cl82": 2.56, "Si49–Cl81": 2.16}, "bonded_neighbours_Å": {"Si49": "Cl73 2.02, Cl81 2.16, Si42 2.34, Ge41 2.38", "Cl81": "Si49 2.16, Ge52 2.45", "Cl82": "none"}, "loewdin_charges_e": {"Si49": 0.63, "Cl81": 0.12, "Cl82": -0.49, "mean of all atoms": 0.04}, "gap_eV": {"r²SCAN+rVV10": 1.18, "HSE06-D3(BJ)": 1.53}, "dipole_e_Å": -1.54, "other_bonds_since_the_reactants": "Ge52–Cl81 formed, and Si49–Ge52 parted"}]}, "structures": {"about": "Positions in Å of the reacting groups and the atoms that hold them, with the vacuum along +z. The minima and saddles are r²SCAN+rVV10's. The slab is periodic in its plane, so two bonded atoms may be printed a cell apart.", "the path's start": "Ge41 4.22 4.10 13.94; Si42 6.97 6.85 13.84; Si49 6.03 5.11 15.12; Ge52 7.75 3.33 15.13; Cl73 5.54 5.68 17.02; Cl81 5.96 2.77 19.16; Cl82 4.41 2.62 20.41", "the saddle": "Ge41 4.21 4.09 13.96; Si42 7.00 6.81 13.81; Si49 5.94 5.20 15.19; Ge52 7.87 3.26 15.18; Cl73 5.18 6.45 16.63; Cl81 6.01 3.39 17.20; Cl82 5.33 2.84 19.13", "the path's end": "Ge41 4.19 4.06 13.91; Si42 7.01 6.86 13.80; Si49 5.64 5.49 15.13; Ge52 8.05 3.04 15.12; Cl73 4.52 6.79 16.20; Cl81 6.68 4.36 16.65; Cl82 5.56 5.16 18.82"}, "notes_on_the_results": {"doubts": ["By the path's end, Si49–Ge52 parted too. The search didn't ask for that, and the energies include it."]}, "run_times": ["search for the step's paths with the learned potential PET-MAD and D3(BJ), 2 runs (82 atoms): 1,251 to 4,108 s each on 16 vCPUs (AMD EPYC, Intel Xeon).", "starts for a second search with the learned potential PET-MAD and D3(BJ), 2 runs (82 atoms): 252 to 305 s each on 8 vCPUs (AMD EPYC).", "searches for saddles and their ends with a learned potential, and not DFT, 2 runs (82 atoms): 139 to 190 s each on one shared H100.", "r²SCAN+rVV10 relaxation, with the learned potential PET-MAD choosing the steps, 8 runs (80 to 82 atoms): 54 to 163 s each on 16 vCPUs (AMD EPYC, AMD EPYC 9755, Intel Xeon, Intel Xeon 6975P-C).", "r²SCAN+rVV10 single point, with a search for lower electronic states, 11 runs (80 to 82 atoms): 97 to 337 s each on 16 vCPUs (AMD EPYC, Intel Xeon).", "r²SCAN+rVV10 relaxation of a molecule in the DFT code, with the learned potential PET-MAD choosing the steps (2 atoms): 10 s on 8 vCPUs (AMD EPYC).", "r²SCAN+rVV10 single point of a molecule in the DFT code, with a search for lower electronic states (2 atoms): 13 s on 8 vCPUs (AMD EPYC).", "r²SCAN+rVV10 search for saddles and their ends in the DFT code, with the learned potential PET-MAD choosing the steps, 2 runs (82 atoms): 2,469 to 14,914 s each on 16 vCPUs (AMD EPYC, AMD EPYC 9755).", "search for the lowest product with the learned potential PET-MAD and D3(BJ) (82 atoms): 265 s on 16 vCPUs (AMD EPYC).", "rev-vdW-DF2 single point of a molecule in the DFT code, with a search for lower electronic states (2 atoms): 9 s on 8 vCPUs (AMD EPYC).", "RPBE single point of a molecule in the DFT code, with a search for lower electronic states (2 atoms): 5 s on 8 vCPUs (AMD EPYC).", "HSE06-D3(BJ) single point of a molecule in the DFT code, with a search for lower electronic states (2 atoms): 9 s on 8 vCPUs (AMD EPYC).", "ωB97M-V single point of a molecule in the DFT code, with a search for lower electronic states (2 atoms): 19 s on 8 vCPUs (AMD EPYC).", "rev-vdW-DF2 single point, with a search for lower electronic states, 3 runs (80 to 82 atoms): 69 to 228 s each on 16 vCPUs (AMD EPYC, Intel Xeon).", "RPBE single point, with a search for lower electronic states, 3 runs (80 to 82 atoms): 45 to 98 s each on 16 vCPUs (AMD EPYC).", "HSE06-D3(BJ) single point, with a search for lower electronic states (80 atoms): 18 s on one H200.", "ωB97M-V single point, with a search for lower electronic states (80 atoms): 41 s on one H200.", "HSE06-D3(BJ) single point, with a search for lower electronic states (82 atoms): 18 s on one H100.", "ωB97M-V single point, with a search for lower electronic states (82 atoms): 47 s on one H100.", "r²SCAN+rVV10 force constants by finite differences in the DFT code, 7 runs (80 to 82 atoms): 395 to 2,026 s each on 16 vCPUs (AMD EPYC, Intel Xeon, Intel Xeon 6975P-C).", "r²SCAN+rVV10 force constants by finite differences in the DFT code (2 atoms): 23 s on 8 vCPUs (AMD EPYC).", "HSE06-D3(BJ) single point, with a search for lower electronic states (82 atoms): 1,009 s on 16 vCPUs (Intel Xeon Platinum 8488C).", "ωB97M-V single point, with a search for lower electronic states (82 atoms): 3,228 s on 16 vCPUs (Intel Xeon).", "single points on a second search's paths with the learned potential PET-MAD and D3(BJ) (82 atoms): 26 s on 4 vCPUs (Intel Xeon).", "rev-vdW-DF2 single points on 3 structures in the DFT code, with a search for lower electronic states (82 atoms): 290 s on 16 vCPUs (Intel Xeon).", "RPBE single points on 3 structures in the DFT code, with a search for lower electronic states (82 atoms): 388 s on 16 vCPUs (Intel Xeon).", "HSE06-D3(BJ) single points on 3 structures in the DFT code, with a search for lower electronic states (82 atoms): 55 s on one H100.", "single points of a molecule or a capped cluster in HSE06-D3(BJ), ωB97M-V, r²SCAN+rVV10, in a triple-zeta basis, in the DFT code, 2 runs (2 to 23 atoms): 3 to 39 s each on 8 vCPUs (AMD EPYC).", "single points of a molecule or a capped cluster in HSE06-D3(BJ), ωB97M-V, r²SCAN+rVV10, in a triple-zeta basis, in the DFT code, 3 runs (25 atoms): 30 to 85 s each on 16 vCPUs (AMD EPYC, Intel Xeon).", "search for open lines to the bond with the learned potential PET-MAD and D3(BJ) (82 atoms): 414 s on 16 vCPUs (Intel Xeon).", "r²SCAN+rVV10 search for a direct attack in the DFT code, with the learned potential PET-MAD choosing the steps, 2 runs (82 atoms): 568 to 586 s each on 16 vCPUs (AMD EPYC, Intel Xeon).", "search for an intact product with the learned potential PET-MAD and D3(BJ) (82 atoms): 370 s on 16 vCPUs (AMD EPYC)."]}